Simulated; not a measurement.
{"formula": "CuInS2", "space_group": "I-42d", "property": "quasiparticle band gap", "method": {"name": "G₀W₀ from r²SCAN with the DFT code's correction for the incomplete basis, without phonons or spin–orbit coupling, but for the values that name the coupling", "program": "The DFT code, with the basis correction from", "known_error": "In our tests on 40 compounds of Cu, G₀W₀ from r²SCAN with the basis correction and the self-energy's diagonal alone missed 26 measured band gaps by 0.3 eV on average (by 14% in the median) and by 0.8 at worst, and was too wide in 6 and too narrow in 20. It lay from 0.19 eV below to 0.78 eV above the 14 measured optical gaps, which excitons can lower, and differed from them by 7% in the median. Spin–orbit coupling was included in those tests."}, "notes": ["For the gap with spin–orbit coupling, each band edge is moved as the coupling moves it in r²SCAN."], "values": {"band_gap_eV": 0.99, "gap_type": "direct", "valence_top_at": "Γ", "conduction_bottom_at": "Γ", "least_direct_gap_eV": 0.99, "numerical_error_eV": 0.26, "quasiparticle_weight_at_valence_top": 0.65, "quasiparticle_weight_at_conduction_bottom": 0.72, "gap_between_the_same_states_in_r²SCAN_eV": 0.38, "gap_between_the_same_states_with_bare_exchange_eV": 9.0, "band_gap_with_spin_orbit_eV": 0.96, "least_direct_gap_with_spin_orbit_eV": 0.96}, "measured": ["The measured band gap is 1.55 eV, at 4.2 K, from free excitons' photoluminescence, on a single crystal, taken here to be of the form with space group I-42d (Mudryi et al., Journal of Luminescence, 2017).", "A measured gap includes the effects of vibrations and of spin–orbit coupling, which usually narrow it, and an optical one is lower again by the exciton's binding. Where the gap is indirect, a value that isn't said to be direct or indirect may be the lowest direct gap.", "Measured: band gap 1.53 eV (chalcopyrite, single crystal, 300 K, spectroscopic ellipsometry).", "Measured: band gap 1.55 eV (bulk).", "Measured: band gap 1.5 eV (optical absorption and thermoreflectance).", "Measured: band gap 1.55 eV (chalcopyrite, direct).", "Measured: band gap 1.5 eV (chalcopyrite)."], "structure": {"cell": {"a": 5.522, "c": 11.131}, "sites": [["Cu", "4a", 0, 0, 0], ["In", "4b", 0, 0, 0.5], ["S", "8d", 0.2217, 0.25, 0.125]], "relaxed_in": "r²SCAN", "starting_structure": "a measured one from the Crystallography Open Database"}, "ground_state": {"method": "r²SCAN", "program": "dft", "energy_above_hull_meV_per_atom": 0, "band_gap_eV": 0.36, "magnetic_order": "none"}, "notes_on_the_results": {"notes": ["On 75 k-points, with the screening and the empty bands cut off at 100 eV, G₀W₀'s gap is an unconverged 0.50 eV between the final edge states. Extrapolating the mesh, from 32 and 75 points, changes that by +0.07 eV. The DFT code's own correction for the incomplete basis, taken from two further runs on that finer mesh, one without it and one with it and with the program's own choice of bands and screening cutoff, changes it by +0.42 eV. The numerical error is about ±0.26 eV, mostly from the basis. The basis's share of that error isn't measured for this crystal, but is taken as 40% of the correction, and at least 0.25 eV.", "The compact d levels of Cu converge very slowly with the basis in GW, so where they form a band edge, the gap rests on the DFT code's correction for that basis, and may be off by a few tenths of an eV.", "As is usual, this G₀W₀ takes only the self-energy's diagonal, and linearises the quasiparticle equation. The weights Z are from the runs without the basis correction.", "The DFT code gives the quasiparticle levels and their correction for the basis, and our own scripts extrapolate them in k-points and interpolate them onto a denser mesh of k-points."]}, "run_times": {"this_property": ["G₀W₀@r²SCAN quasiparticle energies with their ground state (8 atoms, 32 k-points, 429 bands, 100 eV screening cutoff): 34 s on 4 vCPUs (AMD EPYC).", "G₀W₀@r²SCAN quasiparticle energies with their ground state (8 atoms, 75 k-points, 429 bands, 100 eV screening cutoff): 18 s on 16 vCPUs (AMD EPYC).", "r²SCAN single point with band energies (8 atoms, 147 k-points, bands at 11 k-points): 9 s on 4 vCPUs (AMD EPYC).", "G₀W₀@r²SCAN quasiparticle energies without the basis correction, with their ground state (8 atoms, 75 k-points, 429 bands, 100 eV screening cutoff): 74 s on 4 vCPUs (Intel Xeon).", "G₀W₀@r²SCAN quasiparticle energies with the basis correction, with their ground state (8 atoms, 75 k-points, 267 bands, 100 eV screening cutoff): 64 s on 4 vCPUs (Intel Xeon).", "r²SCAN+SOC single point with band energies (8 atoms, 5×5×5 k-mesh, with a search for the band edges over many further k-points): 11 s on 16 vCPUs (AMD EPYC).", "Together these used 20 vCPU-minutes."]}}